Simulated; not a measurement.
{"formula": "Y4Sn2Ge", "space_group": "C2/m", "property": "Bader charges", "method": {"name": "r²SCAN, with Bader's analysis of the density", "program": "our DFT code", "known_error": "In our tests on over 100 crystals, our DFT code's and VASP's mean charges of an element differed by 0.01 e in the median, and by about 0.3 e at most, in perchlorates, where our DFT code's match a calculation with all the electrons."}, "notes": ["Sites are numbered by element in the order of the structure's list, and are given only where an element's atoms differ by 0.05 e or more.", "A Bader charge is not an oxidation state: in a salt it's usually smaller, and in an alloy it also counts how the atoms share the space.", "Our own script averages the atoms' charges, and gives any maximum of the density on a bond between two like atoms of a non-metal or metalloid to those atoms.", "Electrons between the atoms, as in an electride, count as an atom's unless the density has a maximum there.", "The values leave out spin–orbit coupling."], "caution": "The crystal's structure or ground state is in some doubt; see the notes after the results.", "values": {"mean_charges_e": {"Y": 1.52, "Sn": -1.92, "Ge": -2.24}, "charges_of_unlike_sites_e": {"Y1": 1.56, "Y2": 1.48}, "mean_basin_volumes_Å3": {"Y": 18.9, "Sn": 41.3, "Ge": 36.0}}, "structure": {"cell": {"a": 11.536, "b": 4.563, "c": 8.657, "beta": 121.57}, "sites": [["Y", "4i", 0.0842, 0, 0.3718], ["Y", "4i", 0.3242, 0, 0.924], ["Sn", "4i", 0.3579, 0, 0.3364], ["Ge", "2a", 0, 0, 0]], "relaxed_in": "r²SCAN", "starting_structure": "a calculated one from the Alexandria database"}, "ground_state": {"method": "r²SCAN", "program": "our DFT code", "energy_above_hull_meV_per_atom": 94, "magnetic_order": "ferromagnetic", "kind_of_order_is_decided_in_this_method": false}, "notes_on_the_results": {"notes": ["The remaining notes are on the crystal's structure and ground state.", "DFT often gives a metal weak moments that the real one lacks, so this one's may not be real."]}, "run_times": {"this_property": ["Our DFT code, r²SCAN single point with Bader charges (7 atoms, 450 k-points, spin-polarised): 30 s on 16 vCPUs (AMD EPYC)."]}}